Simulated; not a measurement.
{"formula": "GdCo4B4", "space_group": "P4_2/nmc", "property": "magnetic moments under pressure", "method": {"name": "r²SCAN, from cells of slightly less and more volume with the shape and atoms relaxed, at 0 K", "program": "dft", "known_error": "In our tests of r²SCAN on three strongly magnetic metals, the net moment's fall with pressure was within 12% of the measured one in two of them, but three times too small in YFe₂, and in 29 crystals whose d ln m/d ln V was 1 or more, another meta-GGA found no magnetic order in half, and typically differed by a factor of two in the rest."}, "notes": ["The remaining notes are on the crystal's structure and ground state.", "A real form can lie above another if it is made at high pressure or temperature. DFT can also misrank two forms, as r²SCAN puts rutile above anatase, and hcp Co above bcc.", "r²SCAN puts the magnetic metals Cr, Fe and Co too low in energy beside many of their compounds, so one that has been made can seem unstable, most of all where that element is among its competing phases.", "r²SCAN can give a metal moments that are too large, or that the real one lacks, and can choose the wrong order."], "structure": {"origin_choice": 2, "cell": {"a": 5.015, "c": 6.947}, "sites": [["Gd", "2a", 0.75, 0.25, 0.75], ["Co", "8g", 0.25, 0.5054, 0.6169], ["B", "8g", 0.25, 0.0748, 0.9093]], "relaxed_in": "r²SCAN", "starting_structure": "a calculated one from the Materials Project"}, "values": {"log_moment_slope_with_log_volume": 0.35, "hydrostatic_bulk_modulus_GPa": 235}, "ground_state": {"method": "r²SCAN", "program": "dft", "energy_above_hull_meV_per_atom": 22, "magnetic_order": "ferromagnetic"}, "notes_on_the_results": {"notes": ["With 2% less and more volume (steps of 0.02 in ln V), and the shape and atoms relaxed, in the same magnetic order, the pressure changes by +4.90 and −4.50 GPa, which is a bulk modulus of 235 GPa. Each 1% of volume changes a by 0.34% and c by 0.32%.", "The integral of the spin density's size, which is 1.13 μB per atom, changes by −0.69% when squeezed and by +0.71% when stretched, so d ln m/d ln V is 0.35. The net moment changes by −0.030 and +0.030 μB per formula unit.", "The remaining notes are on the crystal's structure and ground state.", "The crystal lies 22 meV per atom above another structure of this formula, one built by analogy with a form of SmCo₄B₄, in space group P4_2/n."]}, "run_times": {"this_property": ["r²SCAN relaxation in a fixed cell, 5 runs (18 atoms, 490 k-points, spin-polarised, 3 steps): 27 to 33 s each on 16 vCPUs (AMD EPYC), summing to 2.5 min."]}}